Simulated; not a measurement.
{"formula": "Sr2CdUS5", "space_group": "Cmc2_1", "property": "magnetic ground state among collinear orders", "method": {"name": "r²SCAN+rVV10", "program": "dft", "known_error": "On compounds of Ce, Yb and the actinides in our tests, it told rightly whether a magnet has a net moment or is an antiferromagnet in 29 of 41, and gave moments to 30 of 43 that have no magnetic order. Its competing phases and elements may have used any of our builds. Put on one zero, their energies agreed within 0.13 meV per atom in nine of ten, but about one magnetic run in fifty ended in another state."}, "notes": ["The moments are spins alone, and a site's is that within a sphere whose radius is about 0.4 of its atom's shortest bond.", "A label such as S1 counts that element's sites, in the structure's order.", "A partly filled 5f shell has several states in r²SCAN, and a calculation can end in one that is up to 0.1 eV per atom above the lowest, with another gap and another ranking of the magnetic orders.", "The moments on uranium are the spins alone, without the orbital moment, which opposes the spin and is usually as large or larger. The real moments on uranium, and their order, may be quite different, or they may vanish.", "r²SCAN puts the filled 5f levels of uranium too high and the empty ones too low, so the real gap may be much wider than r²SCAN's."], "caution": "Some of these results are doubtful; see the notes after them.", "structure": {"cell": {"a": 4.101, "b": 17.154, "c": 12.559}, "sites": [["Sr", "4a", 0, 0.1057, 0], ["Sr", "4a", 0, 0.1275, 0.3782], ["Cd", "4a", 0, 0.4653, 0.2303], ["U", "4a", 0, 0.2111, 0.6705], ["S", "4a", 0, 0.0582, 0.6217], ["S", "4a", 0, 0.2827, 0.0265], ["S", "4a", 0, 0.305, 0.3143], ["S", "4a", 0, 0.3653, 0.6836], ["S", "4a", 0, 0.4955, 0.9165]], "relaxed_in": "r²SCAN+rVV10", "starting_structure": "a calculated one from the Alexandria database"}, "values": {"magnetic_order": "ferromagnetic", "kind_of_order_is_decided_in_this_method": true, "net_moment_μB_per_formula_unit": 2.0, "magnetisation_T": 0.11, "site_moments_μB": {"U": 1.89, "S1": -0.04, "S2": -0.04, "S3": -0.04, "S4": -0.04}, "list_of_orders": [{"order": "spins opposed in all of the U–U pairs at 4.10 Å, half at 6.74 Å and half at 8.82 Å", "energy_meV_per_magnetic_atom": -8.3}, {"order": "parallel spins", "energy_meV_per_magnetic_atom": 0}, {"order": "spins opposed in none of the U–U pairs at 4.10 Å, half at 6.74 Å and none at 8.82 Å", "energy_meV_per_magnetic_atom": 0.3}, {"order": "spins opposed in none of the U–U pairs at 4.10 Å, all at 6.74 Å and none at 8.82 Å", "energy_meV_per_magnetic_atom": 0.7}]}, "ground_state": {"method": "r²SCAN+rVV10", "program": "dft", "energy_above_hull_meV_per_atom": 31}, "notes_on_the_results": {"notes": ["By their coarse meshes of k-points, the list's energies can be several meV off.", "This is the lowest state found from eight collinear starts. The list's distances and energies, per U, are from rougher runs with fewer k-points, on the structure relaxed from parallel spins. With the two compared states relaxed and with the full k-points, the best other state lies 10.8 meV per U higher. The gap depends on the magnetic order: on the k-points of the final runs in r²SCAN+rVV10, an order with opposed spins at +10.8 meV per U has a gap about 0.5 eV wider than the given order's. The list leaves out further states, from +0.9 up. In the list, the states at +0.3 and +0.7 are metals.", "Its bands and formation energy have no values with spin–orbit coupling, since the further runs for that didn't find the crystal's gap again, even without the coupling.", "The sizes of their spin moments in μB with the coupling, and in brackets without it, are: U 1.74 (1.90), net 1.87 (2.00) per formula unit."]}}